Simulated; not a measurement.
{"formula": "CaAg8Zn4", "space_group": "I4/mmm", "property": "orbital make-up of the electronic states", "method": {"name": "r²SCAN, with Löwdin's projections of the states", "program": "our DFT code", "known_error": "In our tests on 61 crystals, our DFT code and VASP agreed within 0.05 eV on a centre and 1 point on a share nine times in ten, but another choice of orbitals often changes a share by 10 to 60% of itself, and typically moves a centre by 0.1 eV, or by 0.3 for an early metal's d and 0.7 for a metal's p."}, "notes": ["Our DFT code projects the states on free atoms' orbitals, made orthogonal by Löwdin's method, and our own script averages over energy, so counts and shares are approximate.", "A shell's centre is the mean energy of the middle 80% of its filled states, over all its element's atoms, and its marks are the means around their 10% and 90% points. Its count includes its share of the bonds, so a formally empty shell has one too.", "In our tests against measurement (in arXiv:1505.05245 and arXiv:2007.11150), r²SCAN put the d states of Zn and Cd 1.6 to 3.2 eV too high.", "Energies are from the Fermi level, and states are counted down to −12 eV, or −17 for Zn 3d. A shell may have gaps between its marks, so its centre is a mean and needn't be a level. Weight in a distant band can pull a mark far out, and the centre too.", "Densities of states are of both spins, and are converged to about 5%, except beside narrow peaks and in dips. Those at the Fermi level are averaged over about 0.1 eV, so beside a steep edge they take in its tail.", "The empty d shell of Ca is projected on for the shares, and not for the counts.", "The d shell of Ca is wide enough to take in part of the neighbours' states, so its weight at the Fermi level can be too high."], "caution": "Some of these results are doubtful; see the notes after them.", "structure": {"cell": {"a": 9.328, "c": 5.196}, "sites": [["Ca", "2a", 0, 0, 0], ["Ag", "8i", 0.3487, 0, 0], ["Ag", "8j", 0.2818, 0.5, 0], ["Zn", "8f", 0.25, 0.25, 0.25]], "relaxed_in": "r²SCAN", "starting_structure": "a calculated one from the Open Quantum Materials Database"}, "values": {"filled_shells": {"Ag 4d": {"electrons_per_atom": 9.9, "centre_eV": -5.07, "lower_mark_eV": -6.2, "upper_mark_eV": -4.0}, "Zn 3d": {"electrons_per_atom": 10.0, "centre_eV": -7.71, "lower_mark_eV": -8.1, "upper_mark_eV": -6.9}}, "states_at_the_fermi_level_per_eV_per_atom": 0.33, "mean_states_per_eV_per_atom_in_ranges_from_the_fermi_level": {"−1.5 to 0 eV": 0.28, "−0.3 to 0 eV": 0.31, "0 to 0.3 eV": 0.33, "0 to 1.5 eV": 0.31}, "shares_at_the_fermi_level_percent": {"Ca 3d": 11, "Ag 4d": 7, "Zn 3d": 1, "the rest": 81}, "states_at_the_fermi_level_per_eV_per_atom_of_its_element": {"Ca 3d": 0.48, "Ag 4d": 0.04, "Zn 3d": 0.006}}, "ground_state": {"method": "r²SCAN", "program": "our DFT code", "energy_above_hull_meV_per_atom": 0, "magnetic_order": "none"}, "notes_on_the_results": {"notes": ["Within 1.5 eV of the Fermi level the density of states, per eV and atom and averaged over about 0.1 eV, is highest (0.35) at +1.40 eV. Within 1.5 eV of the Fermi level it is lowest (0.24) at −1.10 eV.", "The rest of the states lies in shells that aren't named, such as most elements' outer s, or in no orbital, as between the atoms. At the Fermi level it is so large that the named shells are a poor description. Most metals' empty p shells aren't projected on, so their neighbours' counts and shares take in part of that weight."]}, "run_times": {"this_property": ["Our DFT code, r²SCAN single point with density of states, 2 runs (13 atoms, 8×8×8 k-mesh, 15×15×15 k-mesh for the density of states): 47 to 49 s each on 16 vCPUs (AMD EPYC).", "Of these, the runs added for the analysis of the shells (methods run: r²SCAN) used 13 vCPU-minutes.", "Of these, the runs added for the analysis of the Fermi level (methods run: r²SCAN) used 13 vCPU-minutes.", "A calculation may also rest on runs that weren't added for it."]}}